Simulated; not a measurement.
{"formula": "FeUSe3", "space_group": "Cmcm", "property": "Bader charges", "method": {"name": "r²SCAN, with Bader's analysis of the density", "program": "our DFT code", "known_error": "In our tests on over 100 crystals, our DFT code's and VASP's mean charges of an element differed by 0.01 e in the median, and by about 0.3 e at most, in perchlorates, where our DFT code's match a calculation with all the electrons."}, "notes": ["A Bader charge is not an oxidation state: in a salt it's usually smaller, and in an alloy it also counts how the atoms share the space.", "Our own script averages the atoms' charges, and gives any maximum of the density on a bond between two like atoms of a non-metal or metalloid to those atoms.", "The values leave out spin–orbit coupling.", "The remaining notes are on the crystal's structure and ground state.", "A partly filled 5f shell has several states in r²SCAN, and a calculation can end in one that is up to 0.1 eV per atom above the lowest, with another gap and another ranking of the magnetic orders.", "The ground state's moments on uranium are the spins alone, without the orbital moments that spin–orbit coupling brings. The real moments on uranium, and their order, may be quite different, or they may vanish.", "r²SCAN puts the filled 5f levels of uranium too high and the empty ones too low, so the real gap may be much wider than r²SCAN's.", "r²SCAN can choose the wrong magnetic order, or give one to a crystal that really has none."], "caution": "The crystal's structure or ground state is in some doubt; see the notes after the results.", "values": {"mean_charges_e": {"Fe": 1.0, "U": 1.96, "Se": -0.99}, "mean_basin_volumes_Å3": {"Fe": 11.8, "U": 20.1, "Se": 26.0}}, "structure": {"cell": {"a": 3.962, "b": 12.073, "c": 9.196}, "sites": [["Fe", "4a", 0, 0, 0], ["U", "4c", 0, 0.2408, 0.25], ["Se", "4c", 0, 0.9165, 0.25], ["Se", "8f", 0, 0.3603, 0.5556]], "relaxed_in": "r²SCAN", "starting_structure": "a calculated one from the Materials Project"}, "ground_state": {"method": "r²SCAN", "program": "our DFT code", "energy_above_hull_meV_per_atom": 34, "magnetic_order": "antiferromagnetic"}, "notes_on_the_results": {"notes": ["The remaining notes are on the crystal's structure and ground state.", "The ground state's band edges weren't searched for again with spin–orbit coupling, so its gap with that may be too wide."]}, "run_times": {"this_property": ["Our DFT code, r²SCAN single point with Bader charges (20 atoms, 96 k-points, spin-polarised): 2.5 min on 16 vCPUs (AMD EPYC)."]}}